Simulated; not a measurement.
{"formula": "Hf2TiNi3PdAs4", "space_group": "Pm", "property": "band gap", "method": {"name": "HSE06, without phonons or spin–orbit coupling, but for the values that name the coupling", "program": "dft", "known_error": "In our tests HSE06 closed several narrow gaps, of up to 0.3 eV, and an optical one of 0.75 eV. A zero can also be false where the real crystal has a lower symmetry."}, "structure": {"cell": {"a": 6.311, "b": 3.761, "c": 7.356, "beta": 91.12}, "sites": [["Hf", "1a", 0, 0, 0], ["Hf", "1b", 0.0707, 0.5, 0.3718], ["Ti", "1a", 0.5004, 0, 0.8724], ["Ni", "1a", 0.3833, 0, 0.2491], ["Ni", "1b", 0.1765, 0.5, 0.7472], ["Ni", "1b", 0.6767, 0.5, 0.1279], ["Pd", "1a", 0.9049, 0, 0.6221], ["As", "1a", 0.3157, 0, 0.568], ["As", "1a", 0.7584, 0, 0.3046], ["As", "1b", 0.3029, 0.5, 0.0586], ["As", "1b", 0.7661, 0.5, 0.813]], "relaxed_in": "r²SCAN", "starting_structure": "a calculated one from the Open Quantum Materials Database"}, "values": {"band_gap_eV": 0.0, "band_gap_with_spin_orbit_eV": 0.0}, "ground_state": {"method": "r²SCAN", "program": "dft", "energy_above_hull_meV_per_atom": 19, "band_gap_eV": 0.0, "band_gap_with_spin_orbit_eV": 0.0, "magnetic_order": "none"}, "notes_on_the_results": {"notes": ["The valence and conduction bands overlap, by at least 0.36 eV.", "When HSE06 is made self-consistent with spin–orbit coupling, any gap is still under 0.05 eV."]}, "run_times": {"this_property": ["HSE06 single point with band energies (11 atoms, 105 k-points, bands at 16 k-points): 70 s on 16 vCPUs (Intel Xeon).", "HSE06+SOC single point with band energies (11 atoms, 105 k-points, bands at 4 k-points): 5.2 min on 32 vCPUs (AMD EPYC).", "Together these used 3.1 vCPU-hours."]}}